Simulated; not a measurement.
{"formula": "Y2CTe", "space_group": "R3m", "property": "electric field gradients and quadrupole couplings", "method": {"name": "r²SCAN", "program": "dft", "known_error": "In our tests on 74 crystals, 83 quadrupole couplings of various elements lay typically 10% from the measured ones, and within 25% four times in five, though small ones can be far off."}, "notes": ["The gradients are for atoms at rest. Vzz is the tensor's principal value of largest size. A site's number counts its element's sites in the structure's order.", "Spin–orbit coupling is left out, which can move the gradients at and beside Te. In our tests it moved some heavy elements' by next to nothing, and Bi's in Bi₂Se₃ by over half."], "caution": "Some of these results are doubtful; see the notes after them.", "values": {"sites": {"Y1": {"Vzz_1e21_V_per_m2": -1.28, "asymmetry": 0.0}, "Y2": {"Vzz_1e21_V_per_m2": 1.65, "asymmetry": 0.0}, "C": {"Vzz_1e21_V_per_m2": 0.24, "asymmetry": 0.0, "Vzz_axis": "along c"}, "Te": {"Vzz_1e21_V_per_m2": 10.6, "asymmetry": 0.0}}}, "structure": {"cell": {"a": 3.83, "c": 21.195}, "sites": [["Y", "3a", 0, 0, 0], ["Y", "3a", 0, 0, 0.2087], ["C", "3a", 0, 0, 0.6028], ["Te", "3a", 0, 0, 0.7711]], "relaxed_in": "r²SCAN", "starting_structure": "a calculated one from the Alexandria database"}, "ground_state": {"method": "r²SCAN", "program": "dft", "energy_above_hull_meV_per_atom": 53, "magnetic_order": "none"}, "notes_on_the_results": {"notes": ["By Löwdin's projections, C's p orbital along the axis of Vzz holds 1.17 electrons, and the two across it 1.18 each on average. These counts move charge from anions to cations, so they compare only between sites with like neighbours, and to about 0.03 electron. In our tests an imbalance of under 0.2 electron followed the gradient poorly.", "At Y1, Y2 and Te, a coarser mesh of k-points may change the gradient by up to a quarter, or by 0.04 × 10²¹ V/m² where it is small.", "The remaining notes are on the crystal's structure and ground state.", "The crystal lies 53 meV per atom above another structure of this formula, one from OQMD in space group P6_3/mmc.", "The ground state's bands, in r²SCAN, touch or overlap only slightly, and that functional can close a real gap.", "Spin–orbit coupling takes the ground state's density of states at the Fermi level from 0.04 to 0.07 per eV per atom."]}, "run_times": {"this_property": ["r²SCAN single point with electric field gradients (4 atoms, 13,500 k-points): 30 s on 16 vCPUs (Intel Xeon).", "r²SCAN single point with electric field gradients (4 atoms, 4,624 k-points): 47 s on 4 vCPUs (Intel Xeon).", "r²SCAN single point (4 atoms, 2,916 k-points): 44 s on 4 vCPUs (Intel Xeon).", "Together these used 14 vCPU-minutes."]}}